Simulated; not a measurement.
{"material": "amorphous Si oxynitride with 42% N", "nominal_atomic_percent": {"N": 26.17, "O": 36.14, "Si": 37.69}, "how_its_cells_were_made": "The learned potential PET-MAD-S 1.6 cooled 6 melts of about 100 atoms (starting temperature 3800 to 4300 K) at 83 to 95 K/ps, with its pressure corrected to DFT's, to 45% of their starting temperature, and then to 300 K in a few ps. VASP, in r²SCAN+rVV10 without spin, then relaxed each glass's atoms and volume at 0 K. Springs kept the hot anions from pairing. So fast a quench leaves more disorder than a real glass has, and the composition may really crystallise or unmix.", "cell": "Number 2 of 6. One cell's values scatter about the glass's.", "atoms_in_the_cell": {"N": 26, "O": 37, "Si": 38}, "structure": {"method": "A learned potential's quench, last relaxed in r²SCAN+rVV10 by our DFT code.", "cubic_cell_side_angstrom": 10.93, "positions_angstrom": {"N": [[8.52, 7.17, 0.94], [3.16, 8.87, 4.21], [1.76, 1.51, 1.37], [8.92, 2.61, 10.63], [5.98, 7.72, 10.67], [7.89, 9.73, 0.86], [10.35, 3.48, 8.17], [6.39, 3.77, 7.33], [0.4, 3.87, 10.43], [1.44, 10.4, 5.89], [10.46, 9.05, 7.66], [3.82, 4.17, 6.34], [5.19, 6.17, 6.13], [8.79, 5.3, 9.81], [10.55, 8.85, 0.25], [6.21, 2.95, 10.19], [7.98, 1.72, 8.22], [7.9, 10.14, 7.31], [9.41, 10.79, 9.75], [10.15, 6.22, 6.95], [2.32, 4.27, 1.81], [10.67, 5.87, 1.08], [5.84, 9.0, 5.53], [3.58, 8.87, 6.62], [8.7, 4.54, 5.91], [1.59, 9.69, 1.98]], "O": [[3.68, 7.45, 9.14], [4.54, 6.15, 1.46], [5.28, 5.61, 8.82], [6.02, 10.82, 2.68], [0.99, 1.59, 9.41], [8.24, 8.42, 9.37], [2.62, 2.34, 3.89], [7.64, 1.9, 5.69], [8.88, 6.95, 4.47], [4.37, 2.17, 2.06], [2.02, 7.98, 10.92], [10.29, 0.25, 1.56], [10.01, 9.31, 5.12], [5.8, 8.09, 7.9], [9.9, 0.63, 6.53], [2.02, 1.96, 6.25], [7.89, 4.49, 1.26], [2.2, 3.69, 8.21], [7.82, 7.44, 6.66], [6.97, 2.09, 1.67], [6.28, 8.15, 2.33], [8.11, 9.43, 3.57], [0.9, 0.66, 3.83], [0.85, 4.25, 6.04], [3.82, 0.37, 5.0], [1.19, 7.66, 6.04], [3.93, 5.2, 3.73], [1.88, 10.5, 10.38], [10.35, 8.14, 2.79], [3.99, 8.73, 1.55], [2.29, 5.59, 10.56], [3.38, 1.95, 10.24], [5.29, 1.46, 8.51], [6.16, 4.06, 4.75], [5.33, 0.56, 0.26], [2.31, 6.98, 2.54], [1.16, 6.97, 8.6]], "Si": [[8.77, 6.31, 5.95], [7.28, 3.54, 5.85], [9.73, 3.98, 9.73], [4.73, 4.86, 5.03], [5.25, 7.19, 9.24], [10.31, 4.5, 6.77], [0.92, 3.15, 9.0], [4.85, 7.79, 6.45], [2.76, 2.61, 2.31], [4.3, 9.77, 5.2], [9.52, 10.2, 0.5], [7.06, 9.59, 2.38], [7.64, 8.22, 10.88], [6.52, 2.59, 8.52], [10.17, 7.5, 1.31], [2.01, 1.17, 10.62], [1.13, 4.9, 0.6], [2.74, 8.59, 2.6], [10.75, 10.17, 6.28], [8.9, 1.4, 9.54], [3.24, 5.64, 2.34], [5.62, 1.18, 1.75], [7.02, 8.83, 6.74], [8.3, 0.85, 6.77], [0.24, 7.48, 7.37], [5.15, 7.64, 1.28], [8.89, 5.58, 0.51], [2.18, 0.98, 4.94], [2.25, 3.52, 6.57], [7.45, 3.12, 0.5], [0.88, 0.31, 2.28], [9.09, 9.54, 8.55], [2.27, 6.95, 9.74], [5.09, 4.91, 7.37], [1.27, 9.31, 0.35], [9.33, 8.44, 3.98], [2.17, 8.89, 5.68], [4.96, 1.7, 10.09]]}}, "density": {"method": "The volume that VASP's r²SCAN+rVV10 gave after the learned potential's quench.", "known_error": "It was 4% from the measured density (root mean square) in 45 oxide glasses and dense films.", "g_per_cm3": 2.57}, "thermal_conductivity": {"method": "Calculated by the harmonic theory of Allen and Feldman, in r²SCAN+rVV10 without spin, by our plane-wave PAW DFT code. That relaxed the cell's atoms again at its volume, to 0.003 eV/Å, and found its force constants by perturbation theory, at 500 eV and Γ. They were interpolated to 4×4×4 wavevectors, with the long-ranged forces of the Born charges. A mode's diffusivity sums its couplings to the others by the heat flux, and we gave that sum's delta function a Gaussian's standard deviation of 1.7 meV, which is four spacings of the lower half of the modes. The modes have Bose–Einstein statistics, and the structure is frozen at every temperature. Anharmonicity, the long free paths of sound waves, any electrons' heat and a film's interfaces are left out.", "known_error": "It usually reads low, and it failed its check on films. For about 55 bulk oxide glasses at room temperature, it gave a median 0.8 of the measured value, and 0.65 to 1.1 for eight in ten. About a quarter of those were measured as diffusivities, which we multiplied by our own heat capacities. For 19 oxide and nitride films the median was 0.8 too, but that range was 0.5 to 1.6, and it predicted the changes between one laboratory's films no better than assuming none. In–Zn and In–Ga–Zn oxides read 0.45 to 0.75, and no oxide of Hf or Zr could be checked. Other temperatures are nearly unchecked, and the cold values can be much lower still, as Si₃N₄'s was at 100 K.", "at_300_k_w_per_m_k": 0.995, "along_x_y_and_z_at_300_k_w_per_m_k": [1.06, 1.08, 0.853], "by_temperature_w_per_m_k": {"100 K": 0.421, "150 K": 0.631, "200 K": 0.788, "250 K": 0.905, "300 K": 0.995, "400 K": 1.12, "500 K": 1.2, "600 K": 1.25}}, "dielectric_response": {"method": "Perturbation theory in r²SCAN+rVV10 by our DFT code, on a shifted 2×2×2 mesh, with the ions' part from the harmonic modes at Γ. One soft mode can dominate that part in a cell.", "known_error": "These weren't themselves checked against measurements. In 356 oxide cells both constants were a median 2% above those of a method in VASP, whose static constant erred by about 25% against measured oxides. That one was 1.6 to 1.8 times too high for five of nine films with much La or Zr, and only 0.4 to 0.6 of the four highest measured constants, those of Nb₂O₅, SrTa₂O₆, LaLuO₃ and a bismuth borate.", "electronic_dielectric_constant": 2.84, "static_dielectric_constant": 5.4, "mean_born_charges_e": {"N": -2.09, "O": -1.78, "Si": 3.16}}, "run_times": ["r²SCAN+rVV10 relaxation, perturbation theory with a field and Allen–Feldman sums in our DFT code (101 atoms): 429 s on 16 vCPUs (AMD EPYC)."]}